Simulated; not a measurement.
{"formula": "Mo6SbS8", "space_group": "R-3", "property": "dilute substitutional solute", "of": {"solute": "Zr"}, "method": {"name": "r²SCAN supercell, relaxed in a fixed cell and corrected for its strain", "program": "dft", "known_error": "In pure non-magnetic metals, plain r²SCAN missed 22 measured heats of solution by 0.13 eV on average and up to 0.5, 32 changes of volume by 0.6 Å³ and up to 3.8, with transition metals' the worst, and 18 bindings with a vacancy by 0.07 eV and up to 0.2, and all three heats at saturation were 0.3 to 0.7 eV too high; no compound was checked."}, "notes": ["One atom of Zr took the place of one of Sb or Mo or S in a supercell of 60 atoms that repeats every 11.2 Å, and the atoms were relaxed in the fixed cell. Each of four unlike sites was calculated.", "An element's sites are numbered in the order in which the structure lists them.", "The values leave out spin–orbit coupling."], "values": {"heat_of_solution_from_its_element_eV": null, "heat_of_solution_at_saturation_eV": null, "change_of_volume_Å3_per_solute_atom": null}, "structure": {"cell": {"a": 9.249, "c": 11.221}, "sites": [["Mo", "18f", 0.0159, 0.1738, 0.4011], ["Sb", "3a", 0, 0, 0], ["S", "6c", 0, 0, 0.2374], ["S", "18f", 0.0053, 0.3804, 0.2528]], "relaxed_in": "r²SCAN", "starting_structure": "a calculated one from the Materials Project"}, "ground_state": {"method": "r²SCAN", "program": "dft", "energy_above_hull_meV_per_atom": 88, "magnetic_order": "none"}, "notes_on_the_results": {"notes": ["With the Zr on Sb, a check fails. The crystal itself has a lower form, into which the defect lets it relax. With the atom put back, the supercell of 60 atoms relaxes to 3 meV per atom under the crystal, or 0.20 eV in all. There Sb has moved furthest, by 0.44 Å, and to within 0.1 Å the space group is P1. In a metal, so small a gain may come from the sampling of k-points. So the numbers below are only as calculated, and none counts as a value.", "Its heat of solution on Sb is −3.66 eV, counted from ω-Zr (space group P6/mmm, lower in r²SCAN than its usual form), so dissolving it gives off heat. By these energies the host lies above a mixture of other phases, and so can't grow in equilibrium. The conditions that those would set stand in for its growth, with a chemical potential, counted from the element at 0 K, of −0.11 eV for Sb. The heat would be −1.23 eV on Mo, −0.91 eV on S1 and −0.44 eV on S2. At saturation the heat on Sb is −1.19 eV, with chemical potentials, counted from the elements at 0 K, of −2.48 eV for Zr and −0.11 eV for Sb, in equilibrium with elemental Mo, solid MoS₂ from the Materials Project, solid Mo₂SbS₂ from the Materials Project and solid Zr₅S₈ (structure by analogy). That heat depends on how stable solid Zr₅S₈ really is, for which only a predicted structure was used. With little or no cost even then, it may dissolve far beyond the dilute limit, or form a compound that isn't listed. The host lies 88 meV per atom above its competing phases of other formulas, and is taken as level with them for the chemical potentials, which is a convention: setting them by the host and some of those phases could move a heat by many times that much.", "With the Zr on Sb, relaxing moves the nearest atoms: 8 S by between 0.14 Å inwards and 0.10 Å outwards. The Zr ends 0.78 Å off the site, and as nearest neighbours has 5 S at 2.46 to 2.70 Å. By the cell's stress and the host's bulk modulus, each atom of Zr would shrink the crystal by 7.5 Å³, or 40% of a mean atom's volume. For the fixed cell's strain, 0.02 eV has been taken off its energy there. One Sb lies 6.5 Å away, about as far as the supercell reaches, yet its bond to one S, which is 5.5 Å from the defect, goes from 3.07 to 3.21 Å. So the distortion may be that of the defect and its copies together, and a lone one's may differ. The solute is set against the supercell relaxed without it, which lies 0.20 eV under the undistorted crystal. The Zr has next to no moment.", "On Mo the Zr would change the volume by +7.4 Å³, and has 5 S at 2.41 to 2.55 Å and 5 Mo at 3.01 to 3.12 Å. On S2 it would change the volume by +2.2 Å³, ends 1.64 Å off the site, and has 5 S at 2.57 to 2.96 Å, 1 Mo at 2.98 Å and 1 Sb at 3.06 Å.", "With the Zr on S1, a check fails. The crystal itself has a lower form, into which the defect lets it relax. With the atom put back, the supercell of 60 atoms relaxes to 3 meV per atom under the crystal, or 0.20 eV in all. There Sb has moved furthest, by 0.44 Å, and to within 0.1 Å the space group is P1. In a metal, so small a gain may come from the sampling of k-points. That bears only on a much dearer site's figure.", "No site between the atoms was calculated. Each cell was relaxed again after the Zr had been pushed 0.3 Å off its place, so that no symmetry could hold it. That lowered the cell's energy by 0.49 eV for the lone Zr on Sb and 2.84 eV for the lone Zr on S1, and the results above are for those forms. A lower form may still have been missed. Zero-point motion and the entropy of vibrations are left out."]}, "run_times": {"this_property": ["Choice of a supercell: 2 s on 16 vCPUs (AMD EPYC).", "r²SCAN single point, 20 runs: from 10 s (15 atoms, 500 k-points) to 5.7 min (60 atoms, 5×5×5 k-mesh, spin-polarised) on 16 vCPUs (Intel Xeon), summing to 53 min.", "r²SCAN relaxation in a fixed cell, 16 runs (60 atoms, 3×3×3 k-mesh): from 30 s (6 steps) to 23 min (spin-polarised, 17 steps) on 16 vCPUs (Intel Xeon), summing to 84 min.", "Together these used 36 vCPU-hours.", "Its runs, timed or not, include those on the perfect crystal, but not any shared ones behind its elements' energies and its competing phases."]}}